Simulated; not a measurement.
{"property": "capture of carriers at a defect's level", "host": "Hf₀.₅Zr₀.₅O₂ in hafnia's polar orthorhombic form, with Hf and Zr in alternate (001) planes", "formula": "HfZrO4", "space_group": "Pc", "defect": "W on a site of Hf next to a vacancy of O", "symbol": "W_Hf–v_O", "level": "(+3/+2)", "lies_on": "site 3 of O's 4 kinds (2 Hf and 2 Zr at a mean 2.19 Å in the crystal)", "method": "Every value is calculated by DFT, and not measured, in our plane-wave PAW DFT code. Each is under its method's name: the screened hybrid HSE06; DD-r²SCAN, which is r²SCAN with a share of 1/ε∞ = 0.205 of unscreened exact exchange; the middle-range hybrid HISS; or plain r²SCAN, whose gap is too narrow. The cell has 144 sites, on r²SCAN's lattice, with one mean-value k-point and smooth cutoffs centred on 510 eV (HSE06 and HISS) and 540 eV (DD-r²SCAN and r²SCAN). Each charge's start came from a search of many sites, shapes and spins in r²SCAN and HSE06, on an earlier build. HSE06 relaxed those starts. To find two states that a downhill path joins, one charge's structure is then given the other charge and relaxed. Each method relaxed both states at those spins, and followed each along the line through the minima, with closed shells kept unpolarised. Lower electronic states were searched for at both minima's structures, and not at the other points. The points take a looser SCF tolerance than the default, which moved a test's energy by under 0.2 meV. Where the carrier leaves its orbital on the defect, the difference of the two curves is extended as a straight line. Levels have Kumagai and Oba's correction (Phys. Rev. B 89, 195205), and count from that method's own band edges. The ions beyond the cell are added, as a second vibration that a point charge displaces, to the relaxation energies, Huang–Rhys factors, light, barriers and cross-sections. Cross-sections follow Alkauskas, Yan and Van de Walle (Phys. Rev. B 90, 075202), on each method's anharmonic curves. All take HSE06's electron–phonon coupling with the bands within 26 meV of the edge, uncorrected for the cell's charge, and a point charge's Sommerfeld factor at HSE06's harmonic mean mass. That analysis is by our own code. There is no spin–orbit coupling, dispersion term, vibrational entropy or narrowing of the gap by vibrations.", "lab_check": {"result": "This kind missed most of the marks that were set before it was compared with measurements. Only its levels passed. The figures are HSE06's, mostly for Si, Ge and GaN, and no gate oxide or silicon nitride was checked.", "levels": "Passed in HSE06 and DD-r²SCAN, and missed in the other two. 55 of 57 were found, and missed by 0.13 eV on average (10% of the gap), and by up to 0.67. DD-r²SCAN's missed by 0.13, HISS's by 0.18 and r²SCAN's by 0.28. Differences within a host missed by 0.14 eV, which is 90% of their mean size, though those over 0.2 eV had the right sign in 93% of pairs. The only three in oxides (Ga₂O₃ and ZnO) were all about 0.4 eV too shallow (34 to 71% of their depth). HSE06's gaps of GaN and AlN are 8% too narrow, and the other hybrids' 5 to 16% too wide. Oxides' gaps may be further off.", "relaxation_energies": "Missed. 20 were too large by 0.17 eV on average (53% of the measured mean), as an offset and not a factor, and the other hybrids' were larger still. In GaN about 0.07 eV of that comes from how the measured ones are defined. Changes within a host were good to 28%, and those over 0.1 eV had the right sign in 96% of pairs. Ten phonon energies were 37% too low, largely as they leave out the ions beyond the cell.", "light": "Missed. All 16 energies were too low, by 0.45 eV on average (17%; DD-r²SCAN's missed by 12% and HISS's by 11%) and by up to 1.3 in ZnO, though changes over 0.2 eV within a host all had the right sign. Ten widths in GaN were within 11% on average, but their order was unreliable.", "cross_sections": "Missed badly. 30 of 44 got a value. The 16 that release under three times their relaxation energy were off by a median factor of 10, and by up to 10⁵. The other 14 were off by a median factor of about 6,000, and by up to 10¹⁰ or more, nearly all too low, as were all 7 at attractive centres.", "barriers": "Missed. The cross-sections' own had a value for only 11, which missed by 0.02 eV on average, or as much as their size. Of the 16 classical barriers on the curves, 8 were under 0.1 eV, and the rest were 0.12 to 2.3 eV. So a high barrier or a small cross-section here doesn't show that the real capture is slow."}, "known_error": "A random sample, of 69 levels of 25 defects, was repeated in HSE06 in a cell about twice as large, at one k-point. In gaps over 2 eV the levels moved by 0.3% of the gap on average, the relaxation energies by 1.5% of their mean and the barriers by 5% of theirs. In narrower gaps those were 1.3%, 7% and 27%, the last mostly in a few cases. Cross-sections typically moved under twofold, but at worst by over 10⁵ (in Ge). By the later, fuller set of those repeats, about one in nine distances between the minima, and one in seven Huang–Rhys factors, moved by 10% or more. Searching 26 crossings in all coordinates changed their barriers by about 20% of their mean, and lowered 5 by over 0.1 eV. In a small cell, VASP's HSE06 repeated 172 sums of the two relaxation energies to 0.3% of their mean in the wider gaps, and to 0.5% in the narrower. In one more it ended in another electronic state, and was 55% higher. A barrier that rests on an extended curve is rough. Searching 61 defects again, with three times the random moves, found a lower state at 7 of their 183 stable charges (4%).", "definitions": "Q is the mass-weighted distance along the straight line from the higher charge's minimum (x = 0) to the lower's (x = 1). A charge's relaxation energy is its energy at the other's structure above its own minimum. Its phonon energy is from the cell's curvature along Q about that minimum, and its Huang–Rhys factor counts the phonons in its relaxation. A barrier on the curves is the least classical energy at which the two states meet, with the carrier at its band's edge. Tunnelling or a crossing off the line can make a real activation energy far lower, and a repulsive centre's field adds to it. Marcus's is (released − λ)²/4λ, for the mean relaxation energy λ, where the two are within twofold. A capture is inverted if it releases more than the final charge's relaxation energy. Light's energies are vertical ones, between the level and that band's edge. They're given where they lie in the gap and both charges keep the carrier on the defect, and don't show that it glows. A width is at half height, for a Gaussian. It takes one vibration along the line for all those in the cell, and so is narrower than they would give wherever soft and stiff ones both take part. A cross-section is for direct capture by many phonons alone, into one final structure, and is the coefficient over √(3kT/m), with the density-of-states mass. It leaves out capture through excited or hydrogen-like states, other vibrations, Auger capture and light, so a real one can be far larger. The carrier is taken to be in its band, though many oxides trap holes by themselves. A host's atom between the sites, with an empty site beside it, has sometimes just swung aside by about 1 Å, with its bonds whole. A small v is a vacancy.", "notes_with_values_in_HSE06_unless_they_name_another_method": ["In this host HSE06 traps a hole with no defect, about 0.35 eV from its band's edge. So a defect binds one only by as much as its level is deeper than that.", "Some of these results are doubtful; see the notes after them."], "band_gap_eV": {"HSE06": 5.62, "DD-r²SCAN": 6.33, "HISS": 6.49, "r²SCAN": 4.47}, "level_above_valence_band_eV": {"HSE06": 3.58, "DD-r²SCAN": 3.93, "HISS": 4.25, "r²SCAN": 2.69}, "distance_between_the_minima_u½Å": {"HSE06": 4.25, "DD-r²SCAN": 4.17, "HISS": 4.13, "r²SCAN": 4.26}, "longest_move_of_an_atom_Å": {"HSE06": 0.24, "DD-r²SCAN": 0.24, "HISS": 0.24, "r²SCAN": 0.23}, "part_of_each_relaxation_energy_from_ions_beyond_the_cell_eV": 0.29, "states": [{"charge": 3, "net_spin_μB": 1, "structure_in_HSE06": "One W lies on a 7-fold site of Hf, with 6 O at 1.80 to 2.13 Å. A 4-fold site of O is empty, 2.46 Å from the W.", "relaxation_energy_eV": {"HSE06": 1.12, "DD-r²SCAN": 1.18, "HISS": 1.3, "r²SCAN": 0.98}, "phonon_energy_meV": {"HSE06": 21, "DD-r²SCAN": 22, "HISS": 23, "r²SCAN": 20}, "Huang_Rhys_factor": {"HSE06": 43.0, "DD-r²SCAN": 45.0, "HISS": 48.0, "r²SCAN": 39.0}}, {"charge": 2, "net_spin_μB": 0, "structure_in_HSE06": "One W lies on a 7-fold site of Hf, with 6 O at 1.81 to 2.14 Å. A 4-fold site of O is empty, 2.39 Å from the W.", "relaxation_energy_eV": {"HSE06": 1.11, "DD-r²SCAN": 1.13, "HISS": 1.09, "r²SCAN": 1.04}, "phonon_energy_meV": {"HSE06": 22, "DD-r²SCAN": 23, "HISS": 24, "r²SCAN": 21}, "Huang_Rhys_factor": {"HSE06": 41.0, "DD-r²SCAN": 40.0, "HISS": 36.0, "r²SCAN": 40.0}}], "electron_capture": {"reaction": "W_Hf–v_O(+3) + e⁻ → W_Hf–v_O(+2)", "centre": "attractive", "energy_released_eV": {"HSE06": 2.04, "DD-r²SCAN": 2.4, "HISS": 2.24, "r²SCAN": 1.78}, "barrier_rests_on_an_extended_curve_in": "HSE06, DD-r²SCAN, HISS and r²SCAN", "Marcus's_barrier_eV": {"HSE06": 0.2, "DD-r²SCAN": 0.33, "HISS": 0.23, "r²SCAN": 0.15}, "emitted_light_eV": {"HSE06": 0.94, "DD-r²SCAN": 1.27, "HISS": 1.16, "r²SCAN": 0.74}, "absorbed_light_that_frees_the_carrier_eV": {"HSE06": 3.16, "DD-r²SCAN": 3.58, "HISS": 3.54, "r²SCAN": 2.76}, "doubts_on_the_cross_section": "With the coupling at W_Hf–v_O(+3) instead, HSE06 gives 9.2e-17 cm², though that coupling may be another orbital's. An attractive centre often captures much faster through its hydrogen-like states.", "direct_multiphonon_cross_section_at_300_K_cm²": {"HSE06": 1.8e-15, "DD-r²SCAN": 1e-16, "HISS": 1.4e-15, "r²SCAN": 5.7e-15}, "its_range_among_the_hybrids_in_decades": 1.3, "in_HSE06": {"coupling_eV_per_u½Å": 0.01, "coupling_taken_at": "W_Hf–v_O(+2)", "Sommerfeld_factor_at_300_K": 28.0, "coefficient_at_300_K_cm³_per_s": 1.6e-08, "cross_section_cm²": {"150 K": 9.3e-16, "450 K": 3.2e-15}, "its_activation_energy_near_300_K_eV": 0.04}}, "hole_capture": {"reaction": "W_Hf–v_O(+2) + h⁺ → W_Hf–v_O(+3)", "centre": "repulsive", "energy_released_eV": {"HSE06": 3.58, "DD-r²SCAN": 3.93, "HISS": 4.25, "r²SCAN": 2.69}, "barrier_on_the_curves_eV": {"DD-r²SCAN": "over 2.5", "HISS": "over 2.5"}, "Marcus's_barrier_eV": {"HSE06": 1.37, "DD-r²SCAN": 1.66, "HISS": 1.96, "r²SCAN": 0.7}, "emitted_light_eV": {"HSE06": 2.46, "DD-r²SCAN": 2.75, "HISS": 2.95, "r²SCAN": 1.71}, "its_width_at_0_K_eV": {"HSE06": 0.45, "DD-r²SCAN": 0.46, "HISS": 0.49, "r²SCAN": 0.43}, "absorbed_light_that_frees_the_carrier_eV": {"HSE06": 4.68, "DD-r²SCAN": 5.06, "HISS": 5.34, "r²SCAN": 3.73}, "doubts_on_the_cross_section": "In HSE06 the capture releases over three times its relaxation energy, where one vibration gives far too little, and other routes usually take over.", "direct_multiphonon_cross_section_at_300_K_cm²": {"HSE06": "under 1e-24", "DD-r²SCAN": "under 1e-24", "HISS": "under 1e-24", "r²SCAN": "under 1e-24"}, "in_HSE06": {"coupling_eV_per_u½Å": 0.01, "coupling_taken_at": "W_Hf–v_O(+2)", "Sommerfeld_factor_at_300_K": 0.00048}}, "agreement_between_methods": {"the_level_lies": {"in the gap's upper half": "HSE06, DD-r²SCAN, HISS and r²SCAN"}, "the_lower_barrier_on_the_curves_is": {"the electron's": "HSE06, DD-r²SCAN, HISS and r²SCAN"}, "the_electron's_capture_is": {"inverted": "HSE06, DD-r²SCAN, HISS and r²SCAN"}, "the_hole's_capture_is": {"inverted": "HSE06, DD-r²SCAN, HISS and r²SCAN"}, "range_of_λ_among_the_hybrids_as_percent_of_its_mean": 7}, "atoms_in_HSE06": {"orbital_that_takes_the_carrier": "By Löwdin's projections at x = 0.5 and one k-point, which can make like atoms differ, it has 22% on Hf1 (mostly d), 20% on Zr1 (mostly d), 15% on W1 (mostly d) and 14% on Zr2 (mostly d), and 3% on the half of the atoms that is furthest from the defect.", "bonds_and_near_distances_that_change_most_Å_from_+3_to_+2": ["Hf1–O12 2.823 → 3.193", "Hf1–Zr1 3.847 → 3.558", "Hf1–W1 3.954 → 3.721", "Hf1–Zr2 3.700 → 3.472", "Zr2–O11 2.884 → 3.057", "Hf2–O2 2.633 → 2.510", "Hf1–O10 2.019 → 2.111", "Zr3–O5 2.521 → 2.429", "Hf3–O8 2.177 → 2.093"], "shortest_distances_between_a_vacancy's_neighbours_Å": ["Hf–Zr 3.70 → 3.47 (3.43 in the perfect crystal)", "Zr–W 3.74 → 3.62 (3.48 in the perfect crystal)", "Hf–Zr 3.85 → 3.56 (3.48 in the perfect crystal)", "Zr–Zr 3.83 → 3.65 (3.54 in the perfect crystal)", "Hf–W 3.95 → 3.72 (3.53 in the perfect crystal)", "Zr–W 4.21 → 4.07 (3.90 in the perfect crystal)"], "columns": "atom | place at x = 0, in Å from the defect's middle | move to x = 1, in Å | moments at x = 0 and 1, in μB | Bader charges likewise", "nearest_atoms": ["W1 | 0.87 0.56 0.67 | -0.03 -0.05 -0.04 | 0.74 0.59 | 2.88 2.79", "O1 | -0.17 1.81 -0.12 | 0.02 0.04 0.03 | -0.01 -0.04 | -1.22 -1.22", "O2 | 1.47 -0.72 -0.68 | 0.10 -0.06 0.02 | 0.04 0.02 | -1.31 -1.33", "O3 | 2.48 1.42 -0.03 | -0.02 -0.02 -0.02 | 0.03 0.03 | -1.30 -1.31", "O4 | 1.22 1.41 2.43 | -0.03 -0.02 -0.04 | 0.05 0.04 | -1.30 -1.30", "O5 | -0.63 -0.57 1.55 | 0.02 0.03 0.12 | 0.05 0.02 | -1.36 -1.37", "O6 | 2.00 -0.84 1.81 | -0.01 -0.02 0.00 | 0.00 0.00 | -1.37 -1.37", "O7 | -0.67 -0.55 -2.95 | 0.01 0.01 -0.12 | 0.00 -0.02 | -1.40 -1.41", "Zr1 | -2.37 0.54 -2.02 | 0.07 -0.07 0.04 | 0.00 -0.19 | 2.70 2.60", "O8 | -0.29 -2.80 -0.16 | 0.09 -0.07 0.03 | 0.00 -0.03 | -1.39 -1.40", "Zr2 | 0.44 -2.06 -1.96 | -0.04 0.07 0.02 | 0.01 -0.13 | 2.72 2.64", "Hf1 | -2.06 -2.10 0.77 | 0.10 0.15 -0.16 | 0.01 -0.22 | 2.77 2.50", "O9 | -3.33 -0.95 -0.67 | -0.12 0.01 0.00 | 0.00 -0.03 | -1.41 -1.42", "Hf2 | 3.38 -1.98 0.64 | 0.00 0.01 -0.01 | 0.00 0.00 | 2.79 2.78", "O10 | -1.38 -2.92 2.48 | -0.02 0.02 -0.07 | 0.00 -0.01 | -1.36 -1.36", "Zr3 | -2.27 0.49 3.14 | 0.00 -0.03 0.00 | 0.01 0.00 | 2.75 2.75", "O11 | 2.32 -3.46 -0.28 | 0.07 -0.07 0.07 | 0.00 0.00 | -1.39 -1.38", "Hf3 | 0.70 -4.59 0.58 | 0.01 -0.01 0.01 | 0.00 -0.01 | 2.80 2.79", "O12 | -3.94 -3.54 2.30 | -0.08 -0.07 0.09 | 0.00 0.00 | -1.38 -1.37"]}, "curves_in_HSE06": {"columns": "x | Q in u½Å | the cell's energy in eV above its own minimum, of W_Hf–v_O(+3) | of W_Hf–v_O(+2). Brackets mark a point that the curve leaves out, as one charge's electrons are changing their state there or before it, and a dash one that wasn't obtained.", "points": ["-1.58 | -6.70 | 2.619 | (3.932)", "-1.18 | -4.99 | 1.411 | (2.661)", "-0.78 | -3.32 | 0.609 | (1.772)", "-0.39 | -1.66 | 0.149 | (1.190)", "0.00 | 0.00 | 0.000 | (0.821)", "0.25 | 1.06 | 0.058 | 0.529", "0.50 | 2.12 | 0.225 | 0.247", "0.75 | 3.19 | 0.487 | 0.064", "1.00 | 4.25 | 0.830 | 0.000", "1.37 | 5.84 | 1.506 | 0.150", "1.74 | 7.41 | 2.441 | 0.610", "2.12 | 8.98 | 3.727 | 1.415", "2.49 | 10.58 | 5.425 | 2.622"]}, "host_crystal": {"primitive_cell_Å": ["0.0000 5.0511 0.0000", "-0.0077 0.0000 5.0781", "5.2654 0.0000 -0.0080"], "supercell_matrix": [[-2, 1, -1], [1, -2, -1], [-1, -2, 1]], "nearest_image_Å": 12.5, "means_over_directions_in_r²SCAN": {"optical_permittivity": 4.88, "static_permittivity": 23.6, "mean_longitudinal_optical_phonon_meV": 83}, "masses_of_one_band_and_valley_in_HSE06": {"electron": {"density_of_states": 1.8, "harmonic_mean": 1.8}, "hole": {"density_of_states": 2.5, "harmonic_mean": 1.7}}}, "notes_on_the_results": {"notes_with_values_in_HSE06_unless_they_name_another_method": ["This W_Hf–v_O(+2) lies 0.32 eV above the lowest that was found at that charge, and so is metastable. The level between the two charges' lowest states is at 3.26 eV from the valence band's edge.", "In HSE06, DD-r²SCAN, HISS and r²SCAN the carrier changes its orbital on the defect between the minima. The curves keep to one orbital, so barriers beyond that change are less sure."]}, "run_times": ["HSE06 relaxation and search for lower electronic states in our DFT code, 4 runs (143 atoms): 36 to 115 s each on one H100.", "HSE06 in our DFT code: both charges' relaxations, the points of both curves, and the searches for lower electronic states (143 atoms): 336 s on one H100.", "HSE06 relaxation of the perfect supercell, and band edges in the primitive cell, in our DFT code (144 atoms): 24 s on one H200.", "HSE06 electron–phonon couplings with the band edges in our DFT code (143 atoms): 201 s on one H100.", "DD-r²SCAN in our DFT code: both charges' relaxations, the points of both curves, and the searches for lower electronic states (143 atoms): 416 s on one H100.", "DD-r²SCAN relaxation of the perfect supercell, and band edges in the primitive cell, in our DFT code (144 atoms): 24 s on one H200.", "HISS in our DFT code: both charges' relaxations, the points of both curves, and the searches for lower electronic states (143 atoms): 419 s on one H100.", "HISS relaxation of the perfect supercell, and band edges in the primitive cell, in our DFT code (144 atoms): 34 s on one H200.", "r²SCAN in our DFT code: both charges' relaxations, the points of both curves, and the searches for lower electronic states (143 atoms): 1,851 s on 32 vCPUs (AMD EPYC 9755).", "r²SCAN relaxation of the perfect supercell, and band edges in the primitive cell, in our DFT code (144 atoms): 17 s on 32 vCPUs (AMD EPYC)."]}